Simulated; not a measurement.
{"material": "amorphous SiO₂/largely crystalline HfO₂ with an oxide layer of 75% P and 25% Po", "family": "dipole layers between amorphous silica and largely crystalline hafnia", "design": {"dopant": "P", "codopant": "Po", "share": 25}, "added_cations_1e14_per_cm2": {"P": 5.44, "Po": 1.81}, "method": "Learned potentials made this structure. NEP89 quenched the two films, and PET-MAD relaxed them, and then, with every mass set to 25 u, melted the middle of the stack at 5000 K, held it at 3200 K for 4.5 ps, cooled it to 1400 K in 9 ps and then to 100 K, and relaxed it. r²SCAN at 500 eV (PAW, Γ point, dipole correction) then relaxed it for up to 12 steps, towards 0.12 eV/Å. Atoms tagged 0 stayed where the potentials put them, and those tagged 2 moved as one body. The undoped stacks' and crystalline oxides' values were calculated beforehand in the DFT code, with the same PAW files. A threshold shift is the vacuum step of a blank, which is the same stack with a layer of HfO₂, less this stack's. In trials with P alone, no chain of bonds joined the silica to the hafnia in 3 of 16 cells. The shift of such a cell is that of two separate faces with the oxide between them, and not of a bonded gate stack.", "check_against_measurements": "This method missed its check: for six elements, differences between mean shifts were 0.32 V off, where 0.25 was allowed and predicting no change gives 0.44. That supports a large change's direction, and not its size. The other quantities are unchecked. No measured shift was compared for P. No measured shift was compared for Po.", "limits": "There is no silicon channel, gate metal or fixed charge, and the layer was put at the interface by hand. The potentials have no explicit long-range electrostatics. PET-MAD's energies favour large dipoles more than r²SCAN's do, so it probably exaggerates differences between layers. The slab's free faces can set its gap. The melt's height is fixed by an assumed volume for each oxide, which the added thickness mostly repeats.", "note": "This is one small glass. Its step scatters from glass to glass by 0.6 to 1.2 V, depending on the layer, so only the mean of many is a prediction. A state's shares are as the DFT code divides it among the atoms, and another division would give other shares.", "zero_of_the_shifts": "The blank only adds HfO₂ to HfO₂, which should shift nothing, yet its vacuum step lies 0.26 ± 0.05 V from that of the stack with no layer, for an unknown cause. So the zero of these shifts is unsure by about that much, and those from the blank were mostly more negative than the measured ones.", "threshold_shift_of_all_cells_V": {"mean": -1.216, "standard_error": 0.086, "cells": 121, "mean_from_the_stack_with_no_layer": -0.967}, "r2SCAN": {"vacuum_step_hafnia_less_silica_eV": 0.202, "slab_gap_eV": 2.926, "highest_filled_state_shares": {"O": 0.95, "Si": 0.01, "Hf": 0.05, "Po": 0.0, "P": 0.0}, "lowest_empty_state_shares": {"O": 0.46, "Si": 0.05, "Hf": 0.01, "Po": 0.47, "P": 0.02}, "threshold_shift_V": -1.591, "largest_force_left_eV_per_angstrom": 0.06, "dopants": {"P": {"effective_coordination_number": 3.88, "oxygen_bond_angstrom": 1.535, "share_of_its_oxygens_on_Si": 0.23, "share_of_its_oxygens_on_Hf": 0.41}, "Po": {"effective_coordination_number": 4.34, "oxygen_bond_angstrom": 2.139, "share_of_its_oxygens_on_Si": 0.3, "share_of_its_oxygens_on_Hf": 0.2}}, "Si_O_Si_bridges": 42, "oxygens_on_one_Si": 13, "O_O_bonds": 0}, "structure_from_the_learned_potentials": {"cell_angstrom": [10.5, 10.5, 30.0], "elements": "O O O Si O O Si Si O O O O O O Si O O Si Si O O O Si O O Si Si Si Si O O O Si Si O O O O O O O O O Si O Si O O O O O O Si Si Si O Si O Si O Si O O Si O Si Si O O O O O O O Hf O O O Hf O O O Hf O O O O Hf Hf Hf O Hf Hf Hf O Hf Hf O Hf O Hf Hf O O O Hf Hf O O O O O Hf O O O Hf O O O Hf Hf O Hf O Hf Hf O O O O O O O O O Hf O O O O O O O O Po O O O O O O P P P O Po O O P O O O O O O P O O O P", "tags": "001010111011001110000110000011110101011110001100110011000111111100001100212122211211121222112121112111212212211112122212222121111112221122221212111111111111111111111111111", "positions_angstrom": [[1.993, 1.491, 8.805], [4.124, 2.274, 7.408], [10.344, 10.388, 11.406], [9.264, 4.665, 5.884], [8.732, 9.11, 10.035], [5.684, 2.677, 5.377], [4.816, 9.65, 9.452], [1.473, 2.827, 12.185], [8.027, 1.23, 9.964], [8.797, 4.752, 7.438], [3.703, 7.657, 11.831], [0.583, 5.67, 9.486], [2.145, 7.383, 7.868], [10.11, 0.345, 8.56], [5.275, 4.15, 9.945], [7.358, 4.062, 19.054], [0.579, 3.591, 11.08], [0.971, 0.713, 7.798], [4.201, 2.12, 5.802], [4.209, 0.537, 5.44], [8.827, 8.846, 5.893], [0.558, 1.737, 13.144], [8.639, 10.476, 9.135], [0.707, 1.694, 6.515], [6.186, 9.282, 5.873], [2.077, 8.446, 6.635], [9.853, 7.606, 6.203], [4.667, 9.713, 6.261], [3.266, 9.213, 11.816], [8.474, 6.414, 13.722], [5.956, 2.891, 10.735], [3.775, 3.624, 9.489], [0.854, 7.152, 8.833], [6.651, 1.427, 10.822], [7.365, 2.613, 7.507], [6.45, 4.524, 8.864], [4.688, 10.034, 7.849], [3.392, 9.719, 10.28], [9.359, 5.588, 11.512], [0.756, 8.219, 10.058], [4.272, 10.102, 12.806], [10.065, 7.369, 7.83], [2.804, 2.816, 5.229], [7.881, 3.848, 8.425], [5.698, 0.279, 10.202], [7.075, 0.611, 13.841], [1.689, 9.894, 7.24], [1.978, 3.761, 7.506], [2.279, 3.851, 13.095], [5.035, 5.558, 10.753], [3.549, 8.567, 5.96], [7.71, 10.076, 7.897], [1.104, 0.492, 12.2], [10.135, 4.672, 10.368], [2.926, 2.761, 8.375], [8.186, 3.61, 5.211], [1.425, 3.113, 6.121], [5.369, 8.134, 9.847], [5.839, 4.602, 20.006], [7.527, 9.591, 13.71], [5.114, 7.132, 11.149], [7.025, 1.273, 12.383], [6.27, 7.39, 12.285], [10.047, 8.867, 10.937], [9.304, 6.249, 5.467], [7.235, 2.443, 5.885], [7.643, 9.903, 6.286], [7.726, 0.898, 5.594], [8.927, 3.827, 9.681], [2.183, 1.517, 11.472], [0.268, 4.088, 5.55], [0.856, 7.983, 5.652], [8.311, 4.773, 24.737], [0.513, 4.173, 17.146], [1.767, 3.02, 24.361], [4.757, 5.022, 17.047], [8.309, 1.274, 24.733], [0.296, 10.021, 22.976], [9.682, 8.27, 23.262], [4.149, 1.267, 21.075], [3.216, 0.383, 15.036], [0.294, 3.022, 22.974], [5.335, 8.164, 19.579], [4.768, 8.826, 14.896], [9.338, 4.84, 21.206], [3.019, 10.028, 22.778], [6.918, 8.258, 20.887], [1.768, 10.021, 24.363], [1.768, 6.52, 24.357], [7.019, 6.52, 24.365], [5.033, 3.209, 19.486], [3.128, 3.199, 20.563], [4.434, 8.273, 23.259], [2.775, 10.235, 20.617], [3.062, 8.273, 24.729], [7.934, 10.127, 20.613], [7.984, 6.396, 20.752], [9.467, 8.04, 21.101], [7.015, 3.02, 24.362], [1.637, 8.464, 20.49], [8.348, 3.039, 20.698], [8.906, 4.67, 17.924], [0.619, 1.272, 24.789], [6.17, 6.217, 19.572], [3.062, 4.77, 24.727], [9.682, 1.271, 23.262], [0.81, 2.339, 18.352], [5.871, 8.275, 24.789], [5.544, 3.02, 22.971], [4.005, 9.979, 19.116], [9.308, 1.212, 21.17], [2.321, 5.656, 15.747], [5.455, 1.109, 18.911], [3.02, 6.522, 22.773], [6.843, 4.559, 21.306], [5.546, 6.523, 22.975], [4.429, 1.27, 23.262], [0.621, 4.774, 24.787], [6.449, 9.836, 19.046], [8.27, 10.021, 22.778], [7.017, 10.021, 24.361], [9.68, 4.771, 23.262], [8.312, 8.271, 24.735], [2.665, 6.536, 20.643], [0.621, 8.268, 24.788], [2.698, 5.383, 17.716], [0.03, 7.884, 19.332], [1.905, 4.725, 20.936], [1.318, 6.36, 18.902], [1.78, 1.455, 19.978], [6.86, 1.615, 17.337], [8.268, 6.521, 22.779], [0.296, 6.52, 22.967], [5.87, 4.771, 24.786], [6.955, 1.436, 20.305], [9.73, 3.245, 19.168], [4.433, 4.771, 23.257], [5.868, 1.27, 24.788], [3.015, 3.017, 22.774], [3.061, 1.273, 24.737], [4.369, 4.947, 20.984], [8.266, 3.025, 22.777], [4.141, 8.245, 21.15], [5.548, 10.022, 22.969], [9.972, 0.918, 17.732], [1.213, 4.228, 14.951], [1.802, 1.204, 16.904], [5.692, 5.741, 14.812], [6.244, 3.46, 15.713], [0.36, 8.999, 17.636], [3.761, 6.764, 18.913], [9.042, 6.47, 18.916], [3.096, 1.551, 16.225], [9.676, 6.448, 12.785], [4.442, 10.19, 14.352], [0.42, 5.979, 13.472], [6.759, 7.659, 14.256], [4.306, 1.442, 17.102], [8.614, 3.242, 16.461], [9.604, 9.939, 17.569], [9.114, 9.56, 19.071], [2.945, 2.903, 15.517], [7.793, 1.615, 14.912], [5.563, 0.72, 14.518], [7.269, 5.538, 16.762], [8.626, 9.604, 16.519], [7.373, 2.43, 16.185], [9.794, 7.913, 12.239], [1.868, 9.584, 12.545], [2.554, 3.574, 18.583], [5.97, 5.013, 16.139]]}, "structure_after_r2SCAN": {"cell_angstrom": [10.5, 10.5, 30.0], "elements": "O O O Si O O Si Si O O O O O O Si O O Si Si O O O Si O O Si Si Si Si O O O Si Si O O O O O O O O O Si O Si O O O O O O Si Si Si O Si O Si O Si O O Si O Si Si O O O O O O O Hf O O O Hf O O O Hf O O O O Hf Hf Hf O Hf Hf Hf O Hf Hf O Hf O Hf Hf O O O Hf Hf O O O O O Hf O O O Hf O O O Hf Hf O Hf O Hf Hf O O O O O O O O O Hf O O O O O O O O Po O O O O O O P P P O Po O O P O O O O O O P O O O P", "tags": "001010111011001110000110000011110101011110001100110011000111111100001100212122211211121222112121112111212212211112122212222121111112221122221212111111111111111111111111111", "positions_angstrom": [[1.993, 1.491, 8.805], [4.124, 2.274, 7.408], [10.431, 10.382, 11.441], [9.264, 4.665, 5.884], [8.756, 9.142, 10.069], [5.684, 2.677, 5.377], [4.843, 9.61, 9.431], [1.64, 2.812, 12.017], [8.038, 1.256, 9.909], [8.797, 4.752, 7.438], [3.738, 7.601, 11.792], [0.613, 5.658, 9.448], [2.145, 7.383, 7.868], [10.11, 0.345, 8.56], [5.278, 4.122, 9.939], [7.629, 3.981, 18.751], [0.661, 3.493, 10.917], [0.971, 0.713, 7.798], [4.201, 2.12, 5.802], [4.209, 0.537, 5.44], [8.827, 8.846, 5.893], [0.749, 1.787, 13.078], [8.646, 10.477, 9.13], [0.707, 1.694, 6.515], [6.186, 9.282, 5.873], [2.077, 8.446, 6.635], [9.853, 7.606, 6.203], [4.667, 9.713, 6.261], [3.34, 9.164, 11.783], [8.586, 6.362, 13.662], [5.955, 2.852, 10.707], [3.772, 3.611, 9.49], [0.854, 7.152, 8.833], [6.663, 1.398, 10.777], [7.365, 2.613, 7.507], [6.45, 4.511, 8.858], [4.688, 10.034, 7.849], [3.42, 9.665, 10.244], [9.484, 5.527, 11.503], [0.771, 8.236, 10.032], [4.447, 10.003, 12.698], [10.065, 7.369, 7.83], [2.804, 2.816, 5.229], [7.881, 3.848, 8.425], [5.731, 0.241, 10.154], [7.254, 0.454, 13.714], [1.689, 9.894, 7.24], [1.978, 3.761, 7.506], [2.484, 3.883, 12.806], [5.049, 5.524, 10.733], [3.549, 8.567, 5.96], [7.71, 10.076, 7.897], [1.228, 0.489, 12.18], [10.198, 4.626, 10.323], [2.926, 2.761, 8.375], [8.186, 3.61, 5.211], [1.425, 3.113, 6.121], [5.402, 8.096, 9.812], [6.122, 4.523, 19.703], [7.692, 9.443, 13.516], [5.155, 7.092, 11.121], [7.076, 1.194, 12.306], [6.326, 7.329, 12.227], [10.087, 8.882, 10.947], [9.304, 6.249, 5.467], [7.235, 2.443, 5.885], [7.643, 9.903, 6.286], [7.726, 0.898, 5.594], [8.937, 3.83, 9.669], [2.3, 1.45, 11.362], [0.268, 4.088, 5.55], [0.856, 7.983, 5.652], [8.613, 4.674, 24.431], [0.738, 4.126, 16.829], [2.069, 2.921, 24.055], [5.048, 4.886, 16.81], [8.611, 1.175, 24.427], [0.598, 9.922, 22.67], [9.984, 8.172, 22.956], [4.457, 1.158, 20.719], [3.401, 0.31, 14.858], [0.596, 2.924, 22.668], [5.633, 8.078, 19.303], [4.87, 8.683, 14.782], [9.618, 4.747, 20.892], [3.321, 9.929, 22.472], [7.197, 8.167, 20.608], [2.07, 9.922, 24.057], [2.07, 6.421, 24.051], [7.321, 6.422, 24.059], [5.301, 3.138, 19.195], [3.413, 3.128, 20.269], [4.736, 8.174, 22.954], [3.05, 10.109, 20.332], [3.364, 8.174, 24.423], [8.217, 10.039, 20.33], [8.274, 6.299, 20.462], [9.757, 7.932, 20.789], [7.317, 2.922, 24.056], [1.908, 8.378, 20.189], [8.612, 2.945, 20.404], [9.179, 4.596, 17.632], [0.921, 1.173, 24.483], [6.461, 6.133, 19.267], [3.364, 4.672, 24.422], [9.984, 1.172, 22.956], [1.055, 2.246, 18.126], [6.173, 8.176, 24.484], [5.846, 2.921, 22.666], [4.265, 9.844, 18.829], [9.598, 1.113, 20.838], [2.618, 5.628, 15.504], [5.676, 1.005, 18.734], [3.322, 6.424, 22.468], [7.117, 4.461, 21.007], [5.848, 6.424, 22.669], [4.731, 1.172, 22.956], [0.923, 4.675, 24.481], [6.721, 9.762, 18.782], [8.572, 9.923, 22.472], [7.319, 9.922, 24.056], [9.982, 4.673, 22.956], [8.614, 8.172, 24.429], [2.947, 6.454, 20.376], [0.923, 8.17, 24.482], [3.005, 5.33, 17.473], [0.309, 7.788, 19.031], [2.198, 4.64, 20.647], [1.599, 6.261, 18.623], [2.06, 1.35, 19.683], [7.083, 1.527, 17.106], [8.57, 6.422, 22.473], [0.598, 6.422, 22.662], [6.172, 4.672, 24.48], [7.216, 1.343, 20.062], [9.993, 3.185, 18.873], [4.735, 4.672, 22.952], [6.17, 1.172, 24.482], [3.317, 2.918, 22.469], [3.363, 1.174, 24.432], [4.654, 4.873, 20.679], [8.568, 2.926, 22.472], [4.413, 8.156, 20.852], [5.85, 9.923, 22.663], [10.216, 0.814, 17.505], [1.53, 4.178, 14.769], [1.957, 1.267, 16.549], [5.888, 5.611, 14.55], [6.506, 3.341, 15.431], [0.629, 8.911, 17.329], [4.05, 6.685, 18.627], [9.32, 6.383, 18.608], [3.324, 1.531, 15.987], [9.808, 6.411, 12.754], [4.615, 10.06, 14.247], [0.546, 5.964, 13.448], [6.89, 7.542, 14.157], [4.472, 1.358, 16.921], [8.87, 3.127, 16.203], [9.862, 9.839, 17.29], [9.357, 9.415, 18.761], [3.285, 2.857, 15.218], [8.034, 1.464, 14.714], [5.78, 0.523, 14.468], [7.53, 5.449, 16.424], [8.901, 9.522, 16.215], [7.626, 2.317, 15.964], [9.891, 7.875, 12.208], [1.982, 9.584, 12.55], [2.788, 3.511, 18.299], [6.222, 4.878, 15.864]]}, "run_times": ["melt and quench of 2 cells with the learned potential PET-MAD, 64 runs (171 atoms): 2,550 to 6,141 s each on 4 vCPUs (AMD EPYC, Intel Xeon).", "r²SCAN relaxation, 126 runs (171 atoms): 370 to 3,231 s each on 16 vCPUs (AMD EPYC, Intel Xeon).", "HSE06 single point, 4 runs (171 atoms): 713 to 1,000 s each on 16 vCPUs (AMD EPYC)."]}